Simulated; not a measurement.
{"material": "amorphous Hf₈₆La₁₄ oxide", "family": "amorphous high-κ oxides", "design": {"base": "Hf", "second": "La", "second_percent": 14, "third": null, "third_percent": 0, "fourth": null, "fourth_percent": 0, "nitrogen": 0}, "nominal_atomic_percent": {"Hf": 29.35, "La": 4.78, "O": 65.87}, "method": "One cell of this glass, which learned potentials quenched from the melt and DFT then relaxed. One cell's values scatter about the glass's. Springs kept the hot anions from pairing. So fast a quench leaves more disorder than a real glass has, and the composition may really crystallise or unmix. VASP then calculated the cells in r²SCAN+rVV10 at one k-point, without spin. A cell counts as relaxed if no force is over 0.15 eV/Å. A learned potential proposes how the ions follow a strain or a field, and directions in which it slides are pinned. That can leave one cell's modulus a fifth too high. The moduli are Voigt's averages, an upper bound. Neighbours are counted within 1.32 times the cation's usual distance to its three nearest anions, and their means are over the cations. The mean bond length averages each kind of bond's median. The formation energy is from the elements' crystals and molecules, whose runs had their own cutoff and k-meshes, with no correction. The electrons' responses are plain r²SCAN's. The spectrum is of independent electrons on a finer mesh, with the empty bands raised by HSE06's shift. Tauc's line is fitted where α is 30,000 to 200,000 per cm, and no gap is given where it ends well below the cells' lowest transitions. The index is at 633 nm, from ε∞ in a finite field, with that spectrum's dispersion.", "check_against_measurements": {"summary": "Against measurements on dense films and bulk glasses of oxides and oxynitrides, this method's mean error, and its root-mean-square error in a change, were: density 1% low and 5% (45 cases); Young's modulus 18% low and 21% (29 cases); index 1% high and 3% (34 cases); dielectric constant κ 3% low and 37% (76 cases); Tauc gap 13% low and 23% (31 cases, and 1 with no value). Over amorphous materials of all sorts, they were 1% high and 2% for 50 bond lengths, and 1% high and 13% for 53 coordination numbers. No formation energy or thermal conductivity was compared.", "properties": {"density": {"bar": "met", "least_change_taken_as_resolved": "12%"}, "Young's modulus": {"bar": "missed, with an error in a change of 21% (23% among films), against a bar of 11% and 64% for predicting no change", "least_change_taken_as_resolved": "26%"}, "refractive index": {"bar": "missed, with an error in a change of 4.1% among films, against a bar of 3.5% and 19% for predicting no change", "least_change_taken_as_resolved": "7%"}, "dielectric constant κ": {"bar": "missed, with an error in a change of 37% (45% among films), against a bar of 15% and 90% for predicting no change", "least_change_taken_as_resolved": "57%"}, "Tauc gap": {"bar": "missed, with an error in a change of 23%, against a bar of 9% and 39% for predicting no change", "least_change_taken_as_resolved": "26%"}, "mean bond length": {"bar": "missed, with an error in a change of 2.7% among films, against a bar of 2% and 22% for predicting no change", "least_change_taken_as_resolved": "4%"}, "mean coordination number": {"bar": "missed, with an error in a change of 13% (15% among films), against a bar of 10% and 69% for predicting no change", "least_change_taken_as_resolved": "17%"}}}, "atoms_in_the_cell": {"Hf": 29, "La": 6, "O": 67}, "density_g_per_cm3": 8.825, "youngs_modulus_gpa": 137.118, "mean_coordination": 6.457, "mean_bond_length_angstrom": 2.181, "formation_energy_ev_per_atom": -3.741, "bulk_modulus_gpa": 125.24, "shear_modulus_gpa": 52.036, "failures": [], "structure_from_the_learned_potential": {"cubic_cell_side_angstrom": 11.039, "positions_angstrom": {"Hf": [[8.375, 5.981, 3.43], [3.101, 3.704, 10.04], [10.147, 8.376, 2.093], [6.366, 9.869, 6.22], [6.172, 4.429, 9.037], [7.411, 10.916, 3.325], [8.38, 6.777, 10.61], [1.234, 10.927, 3.397], [7.927, 1.612, 8.545], [5.893, 9.863, 10.461], [3.708, 1.69, 4.682], [6.426, 2.904, 3.515], [4.415, 1.506, 8.086], [5.484, 5.192, 1.351], [4.218, 4.322, 6.246], [5.364, 7.452, 4.05], [2.502, 0.281, 10.82], [4.381, 10.059, 2.573], [10.252, 10.945, 6.054], [1.547, 5.959, 7.824], [2.449, 5.699, 4.184], [2.737, 3.425, 2.198], [0.227, 5.353, 1.161], [10.954, 7.743, 5.649], [5.316, 7.295, 7.825], [0.379, 8.472, 9.523], [8.542, 9.078, 8.401], [5.547, 1.684, 0.596], [8.808, 3.472, 0.516]], "La": [[3.003, 7.414, 0.602], [8.392, 5.694, 6.921], [0.408, 2.025, 8.512], [9.681, 0.184, 0.351], [2.681, 9.43, 6.393], [10.261, 3.021, 3.795]], "O": [[8.573, 7.056, 1.633], [3.421, 5.462, 2.261], [1.788, 7.336, 5.059], [7.202, 6.953, 4.693], [7.079, 0.688, 10.282], [1.061, 4.554, 3.036], [0.626, 9.62, 4.917], [8.889, 4.649, 4.868], [1.043, 8.115, 7.588], [9.291, 2.207, 9.992], [5.28, 3.045, 10.263], [5.282, 1.056, 3.445], [2.231, 4.906, 6.109], [4.539, 0.371, 10.042], [10.069, 10.135, 9.148], [5.939, 9.555, 3.998], [7.219, 2.477, 1.331], [6.195, 2.307, 7.917], [1.997, 1.831, 3.335], [9.985, 2.218, 1.552], [4.87, 8.365, 6.043], [1.718, 4.192, 0.516], [1.953, 9.427, 10.263], [4.495, 9.129, 0.682], [6.078, 10.82, 1.471], [0.911, 0.227, 7.032], [4.187, 3.851, 8.261], [10.682, 0.813, 4.308], [7.142, 8.19, 7.131], [3.679, 8.292, 3.125], [5.479, 2.99, 5.25], [0.818, 7.104, 1.805], [4.263, 5.384, 10.692], [4.904, 3.271, 2.035], [1.286, 6.702, 9.904], [3.094, 10.751, 4.389], [6.726, 6.435, 9.187], [9.69, 9.046, 6.614], [3.292, 2.23, 6.529], [9.375, 7.262, 8.836], [9.454, 1.443, 7.177], [7.607, 8.778, 10.257], [4.727, 0.001, 6.736], [9.958, 7.342, 3.924], [8.721, 9.912, 2.299], [5.894, 5.31, 7.098], [10.786, 6.018, 6.693], [4.376, 5.926, 4.873], [5.728, 6.962, 2.091], [7.979, 10.574, 5.209], [8.014, 1.779, 3.745], [6.833, 4.745, 2.925], [3.279, 2.162, 0.61], [10.129, 8.255, 0.078], [9.591, 4.66, 2.181], [5.008, 8.859, 8.972], [3.45, 6.6, 7.809], [3.32, 3.663, 4.215], [9.807, 5.197, 10.764], [2.699, 1.775, 9.188], [0.69, 0.935, 10.578], [1.52, 4.192, 8.817], [0.248, 10.042, 1.941], [8.005, 3.912, 8.48], [2.724, 10.857, 1.76], [7.166, 4.96, 0.097], [7.364, 10.708, 7.862]]}}, "structure_relaxed_by_dft": {"cubic_cell_side_angstrom": 11.004, "positions_angstrom": {"Hf": [[8.354, 5.956, 3.422], [3.082, 3.676, 10.005], [10.113, 8.343, 2.099], [6.341, 9.853, 6.197], [6.126, 4.418, 9.019], [7.385, 10.883, 3.311], [8.349, 6.757, 10.583], [1.228, 10.893, 3.381], [7.909, 1.635, 8.501], [5.877, 9.837, 10.44], [3.705, 1.673, 4.693], [6.41, 2.898, 3.503], [4.425, 1.534, 8.086], [5.469, 5.2, 1.366], [4.201, 4.307, 6.215], [5.352, 7.441, 4.046], [2.508, 0.264, 10.789], [4.355, 10.026, 2.575], [10.192, 10.898, 6.011], [1.528, 5.924, 7.787], [2.447, 5.708, 4.154], [2.744, 3.401, 2.199], [0.245, 5.355, 1.13], [10.917, 7.725, 5.633], [5.298, 7.272, 7.796], [0.36, 8.426, 9.498], [8.5, 9.058, 8.379], [5.53, 1.676, 0.6], [8.785, 3.478, 0.5]], "La": [[3.005, 7.379, 0.579], [8.343, 5.689, 6.907], [0.413, 1.976, 8.492], [9.629, 0.182, 0.354], [2.663, 9.4, 6.397], [10.251, 3.02, 3.769]], "O": [[8.524, 7.036, 1.638], [3.45, 5.45, 2.243], [1.798, 7.327, 5.085], [7.182, 6.927, 4.697], [7.056, 0.681, 10.231], [1.072, 4.554, 3.008], [0.588, 9.578, 4.877], [8.845, 4.612, 4.857], [1.022, 8.066, 7.579], [9.266, 2.198, 9.951], [5.238, 2.943, 10.147], [5.267, 1.064, 3.404], [2.216, 4.895, 6.072], [4.523, 0.348, 9.987], [10.048, 10.094, 9.145], [5.92, 9.538, 4.001], [7.205, 2.473, 1.328], [6.195, 2.336, 7.834], [1.99, 1.828, 3.343], [9.987, 2.24, 1.53], [4.851, 8.35, 6.025], [1.737, 4.182, 0.516], [1.945, 9.386, 10.209], [4.443, 9.134, 0.678], [6.067, 10.778, 1.462], [0.908, 0.182, 7.003], [4.159, 3.837, 8.224], [10.65, 0.821, 4.292], [7.117, 8.17, 7.108], [3.651, 8.251, 3.134], [5.462, 2.966, 5.24], [0.842, 7.091, 1.839], [4.292, 5.316, 10.632], [4.903, 3.273, 2.006], [1.255, 6.647, 9.927], [3.086, 10.702, 4.374], [6.704, 6.433, 9.161], [9.653, 9.006, 6.609], [3.273, 2.244, 6.522], [9.35, 7.248, 8.809], [9.43, 1.443, 7.137], [7.594, 8.759, 10.244], [4.721, 0.043, 6.691], [9.922, 7.305, 3.919], [8.686, 9.873, 2.291], [5.864, 5.299, 7.092], [10.741, 5.985, 6.66], [4.368, 5.913, 4.86], [5.717, 6.991, 2.071], [7.982, 10.537, 5.193], [8.001, 1.773, 3.718], [6.788, 4.752, 2.927], [3.286, 2.129, 0.624], [10.093, 8.182, 0.095], [9.556, 4.666, 2.163], [4.989, 8.832, 8.948], [3.423, 6.588, 7.79], [3.337, 3.659, 4.198], [9.774, 5.188, 10.721], [2.686, 1.755, 9.172], [0.696, 0.921, 10.569], [1.506, 4.16, 8.778], [0.226, 10.018, 1.925], [7.983, 3.911, 8.489], [2.698, 10.823, 1.769], [7.131, 4.93, 0.089], [7.345, 10.686, 7.824]]}}, "run_times": ["melt and quench on the learned potential PET-MAD-S 1.6 (with VASP's single points, to correct its pressure), 5 runs (97 to 102 atoms): 3,233 to 7,321 s each on 4 vCPUs (AMD EPYC, Intel Xeon).", "r²SCAN+rVV10 relaxation in VASP, 6 runs (97 to 102 atoms): 365 to 2,176 s each on 16 vCPUs (AMD EPYC, Intel Xeon).", "r²SCAN response to a field in VASP, 4 runs (97 to 102 atoms): 1,762 to 3,338 s each on 16 vCPUs (AMD EPYC, Intel Xeon).", "r²SCAN+rVV10 force constants in VASP, 4 runs (97 to 102 atoms): 677 to 1,213 s each on 16 vCPUs (AMD EPYC, Intel Xeon).", "r²SCAN+rVV10 elastic constants in VASP, 6 runs (97 to 102 atoms): 1,070 to 2,039 s each on 16 vCPUs (AMD EPYC).", "HSE06 levels in VASP, 4 runs (97 to 102 atoms): 234 to 389 s each on 16 vCPUs (AMD EPYC, Intel Xeon).", "r²SCAN optical spectrum in VASP, 4 runs (97 to 102 atoms): 599 to 1,291 s each on 16 vCPUs (AMD EPYC, Intel Xeon).", "melt and quench on the learned potential PET-MAD-S 1.6 (100 atoms): 3,372 s on 4 vCPUs (Intel Xeon)."]}